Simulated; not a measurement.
{"formula": "K2NaCeF8", "space_group": "I-4m2", "property": "band gap", "method": {"name": "HSE06, without phonons or spin–orbit coupling", "program": "dft", "known_error": "We have no test on such magnets, and in our tests on 44 magnetic insulators of 3d metals HSE06 missed the measured gap by 0.7 eV on average."}, "notes": ["Coordinates of k are in the reciprocal axes of the conventional cell.", "The remaining notes are on the crystal's structure and ground state.", "r²SCAN leaves the 4f electron of trivalent Ce at the Fermi level, which can make an insulator a metal. A partly filled 4f shell has several states in r²SCAN, and a calculation can end in one that is up to 0.1 eV per atom above the lowest.", "Without a U, r²SCAN can turn an insulating oxide or halide with moments into a metal.", "r²SCAN can give a metal moments that are too large, or that the real one lacks, and can choose the wrong order."], "values": {"band_gap_eV": 0.24, "gap_type": "direct", "valence_top_at": "zone-boundary point k = (0, 0, 1)", "conduction_bottom_at": "zone-boundary point k = (0, 0, 1)", "least_direct_gap_eV": 0.24, "sizes_of_the_largest_moments_within_atomic_spheres_μB": {"F": 0.14}}, "structure": {"cell": {"a": 5.945, "c": 10.992}, "sites": [["K", "2a", 0, 0, 0], ["K", "2c", 0, 0.5, 0.25], ["Na", "2b", 0, 0, 0.5], ["Ce", "2d", 0, 0.5, 0.75], ["F", "16j", 0.2131, 0.2692, 0.6329]], "relaxed_in": "r²SCAN", "starting_structure": "a calculated one from the Alexandria database"}, "ground_state": {"method": "r²SCAN", "program": "dft", "energy_above_hull_meV_per_atom": 78, "band_gap_eV": 0.0, "magnetic_order": "ferromagnetic"}, "notes_on_the_results": {"notes": ["Both edges belong to the minority spin.", "The remaining notes are on the crystal's structure and ground state.", "The ground state's Fermi level lies about 0.2 eV below a gap of about 2.8 eV, with 1 hole between them for every 12 atoms."]}, "run_times": {"this_property": ["HSE06 single point with band energies, 2 runs (12 atoms, 75 k-points, spin-polarised): 2.1 min (bands at 3 k-points) and 2.8 min (bands at 5 k-points) on 16 vCPUs (Intel Xeon).", "PBEsol+U single point (12 atoms, 16 k-points, spin-polarised): 15 s on 4 vCPUs (Intel Xeon).", "HSE06 single point (12 atoms, 75 k-points, spin-polarised): 71 s on 16 vCPUs (Intel Xeon).", "Together these used 99 vCPU-minutes."]}}